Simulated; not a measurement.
{"formula": "TiSi", "space_group": "Pnma", "property": "formation and cohesive energy", "units": {"formation energy": "eV per atom", "cohesive energy": "eV per atom"}, "notes": ["These energies are for 0 K, without zero-point motion, and without spin–orbit coupling unless their method names it.", "The starting structure is a calculated one from the Materials Project, with 8 atoms in the primitive cell.", "A method without structure_from relaxed the crystal itself. Its time sums all of its runs on this crystal, with any search of magnetic orders. A method with structure_from starts from that ground state, whose runs its time leaves out, and so does one with relaxed_again_from, which then relaxes the crystal by its own method. Runs on elements and free atoms, which many crystals share, are mostly left out too. Machines differ, so like runs' times can differ severalfold. K-points are counted before symmetry."], "calculated": {"learned potentials": [{"method": "MACE-MPA-0 (a learned potential that was trained on PBE), at its own relaxed structure and not DFT's", "program": "UPET 0.3.1; MACE 0.3.16; ASE 3.30", "values": {"formation energy": -0.767}, "vCPU_hours": 0.3, "longest_run": "The learned potentials MACE-MPA-0, PET-MAD, PET-OMat and PET-OMATPES, relaxation in each (36 atoms): 43 s on 4 vCPUs (AMD EPYC)", "time_is_shared_with": ["PET-MAD", "PET-OMATPES", "PET-OMat"]}, {"method": "PET-MAD (a learned potential that was trained on r²SCAN), at its own relaxed structure and not DFT's", "program": "UPET 0.3.1; MACE 0.3.16; ASE 3.30", "values": {"formation energy": -0.801}, "vCPU_hours": 0.3, "longest_run": "The learned potentials MACE-MPA-0, PET-MAD, PET-OMat and PET-OMATPES, relaxation in each (36 atoms): 43 s on 4 vCPUs (AMD EPYC)", "time_is_shared_with": ["PET-OMATPES", "PET-OMat", "MACE-MPA-0"]}, {"method": "PET-OMat (a learned potential that was trained on PBE), at its own relaxed structure and not DFT's", "program": "UPET 0.3.1; MACE 0.3.16; ASE 3.30", "values": {"formation energy": -0.769}, "vCPU_hours": 0.3, "longest_run": "The learned potentials MACE-MPA-0, PET-MAD, PET-OMat and PET-OMATPES, relaxation in each (36 atoms): 43 s on 4 vCPUs (AMD EPYC)", "time_is_shared_with": ["PET-MAD", "PET-OMATPES", "MACE-MPA-0"]}, {"method": "PET-OMATPES (a learned potential that was trained on r²SCAN), at its own relaxed structure and not DFT's", "program": "UPET 0.3.1; MACE 0.3.16; ASE 3.30", "values": {"formation energy": -0.785}, "vCPU_hours": 0.3, "longest_run": "The learned potentials MACE-MPA-0, PET-MAD, PET-OMat and PET-OMATPES, relaxation in each (36 atoms): 43 s on 4 vCPUs (AMD EPYC)", "time_is_shared_with": ["PET-MAD", "PET-OMat", "MACE-MPA-0"]}], "the local density approximation": [{"method": "LDA", "program": "our DFT code", "notes": ["Its PAW files were made for PBE, and in tests two programs' LDA formation energies typically differed by 0.01 eV per atom, and by 0.02 in oxides."], "values": {"formation energy": -0.852}, "vCPU_hours": 0.19, "longest_run": "Our DFT code, LDA single point with band energies (8 atoms, 384 k-points, bands at 1,041 k-points): 18 s on 16 vCPUs (Intel Xeon)"}], "GGAs": [{"method": "AM05", "program": "VASP 6.6.1", "values": {"formation energy": -0.874}}, {"method": "BLYP", "program": "our DFT code", "values": {"formation energy": -0.555}, "vCPU_hours": 0.16, "longest_run": "Our DFT code, BLYP relaxation (8 atoms, 320 k-points, 6 steps): 19 s on 4 vCPUs (Intel Xeon)"}, {"method": "PBE", "program": "VASP 6.6.1", "values": {"formation energy": -0.774}}, {"method": "PBE", "program": "our DFT code", "values": {"formation energy": -0.773}, "vCPU_hours": 0.31, "longest_run": "Our DFT code, PBE relaxation (8 atoms, 756 k-points, 4 steps): 22 s on 16 vCPUs (Intel Xeon)"}, {"method": "PBEsol", "program": "our DFT code", "values": {"formation energy": -0.847}, "vCPU_hours": 0.39, "longest_run": "Our DFT code, PBEsol single point with band energies (8 atoms, 400 k-points, bands at 1,040 k-points): 47 s on 16 vCPUs (Intel Xeon)"}, {"method": "PBEsol", "program": "VASP 6.6.1", "values": {"formation energy": -0.847}}, {"method": "revPBE", "program": "our DFT code", "values": {"formation energy": -0.749}, "vCPU_hours": 0.23, "longest_run": "Our DFT code, revPBE single point with band energies (8 atoms, 360 k-points, bands at 310 k-points): 16 s on 4 vCPUs (Intel Xeon)"}, {"method": "RPBE", "program": "our DFT code", "values": {"formation energy": -0.739}, "vCPU_hours": 0.25, "longest_run": "Our DFT code, RPBE single point with band energies (8 atoms, 360 k-points, bands at 310 k-points): 21 s on 4 vCPUs (Intel Xeon)"}], "GGAs with dispersion forces": [{"method": "BEEF-vdW", "program": "VASP 6.6.1", "values": {"formation energy": -0.753}}, {"method": "optB86b-vdW", "program": "VASP 6.6.1", "values": {"formation energy": -0.773}}, {"method": "optB88-vdW", "program": "VASP 6.6.1", "values": {"formation energy": -0.7}}, {"method": "PBE+D3", "program": "our DFT code", "values": {"formation energy": -0.863}, "vCPU_hours": 0.34, "longest_run": "Our DFT code, PBE+D3 single point with band energies (8 atoms, 360 k-points, bands at 1,040 k-points): 40 s on 16 vCPUs (Intel Xeon)"}, {"method": "rev-vdW-DF2", "program": "VASP 6.6.1", "values": {"formation energy": -0.766}}, {"method": "revPBE+D3", "program": "our DFT code", "values": {"formation energy": -0.931}, "vCPU_hours": 0.22, "longest_run": "Our DFT code, revPBE+D3 single point with band energies (8 atoms, 384 k-points, bands at 338 k-points): 21 s on 4 vCPUs (Intel Xeon)"}, {"method": "rVV10", "program": "VASP 6.6.1", "values": {"formation energy": -0.663}}, {"method": "vdW-DF-cx", "program": "VASP 6.6.1", "values": {"formation energy": -0.813}}, {"method": "vdW-DF2", "program": "VASP 6.6.1", "values": {"formation energy": -0.47}}, {"method": "vdW-DF3-opt2", "program": "VASP 6.6.1", "values": {"formation energy": -0.773}}, {"method": "BEEF-vdW, with its ensemble's spread", "program": "VASP 6.6.1", "relaxed_again_from": "r²SCAN", "uncertainty_of_the_calculation": {"formation energy": 0.17}, "values": {"formation energy": -0.753}}], "meta-GGAs": [{"method": "LAK", "program": "VASP 6.6.1", "values": {"formation energy": -0.725}, "notes_on_the_results": {"notes": ["Its formation energy is from ω-Ti (space group P6/mmm, ferrimagnetic in LAK, unlike the real metal; LAK puts this form 16 meV per atom lower than hcp Ti) and Si (space group Fd-3m)."]}}, {"method": "MS2", "program": "VASP 6.6.1", "values": {"formation energy": -0.697}}, {"method": "OFR2", "program": "VASP 6.6.1", "notes": ["In our tests this functional took one or more elements, which it isn't run on, to energies that seem too low by over 0.1 eV per atom. A compound could do the same."], "values": {"formation energy": -0.76}}, {"method": "revTPSS", "program": "VASP 6.6.1", "notes": ["In our tests this functional took one or more elements, which it isn't run on, to energies that seem too low by over 0.1 eV per atom. A compound could do the same."], "values": {"formation energy": -0.886}}, {"method": "r²SCAN", "program": "our DFT code", "notes": ["Its formation energy is from ω-Ti (space group P6/mmm, lower in r²SCAN than its usual form) and Si (space group Fd-3m)."], "values": {"formation energy": -0.796, "cohesive energy": 5.47}, "vCPU_hours": 0.18, "longest_run": "Our DFT code, r²SCAN relaxation (8 atoms, 700 k-points, 4 steps): 27 s on 4 vCPUs (Intel Xeon 6975P-C)"}, {"method": "r²SCAN", "program": "VASP 6.6.1", "notes": ["Its formation energy is from ω-Ti (space group P6/mmm, lower in r²SCAN than its usual form) and Si (space group Fd-3m)."], "values": {"formation energy": -0.793, "cohesive energy": 5.46}}, {"method": "r²SCAN", "program": "ABINIT 10.8.3", "notes": ["Its formation energy is from ω-Ti (space group P6/mmm, lower in r²SCAN than its usual form) and Si (space group Fd-3m)."], "values": {"formation energy": -0.792}}, {"method": "r²SCAN+D3", "program": "our DFT code", "values": {"formation energy": -0.841}, "vCPU_hours": 0.38, "longest_run": "Our DFT code, r²SCAN+D3 single point with band energies (8 atoms, 400 k-points, bands at 1,040 k-points): 34 s on 16 vCPUs (Intel Xeon)"}, {"method": "r²SCAN+D4", "program": "our DFT code", "values": {"formation energy": -0.823}, "vCPU_hours": 0.29, "longest_run": "Our DFT code, r²SCAN+D4 single point (8 atoms, 700 k-points): 21 s on 4 vCPUs (Intel Xeon)"}, {"method": "r²SCAN+rVV10", "program": "our DFT code", "values": {"formation energy": -0.817, "cohesive energy": 5.68}, "vCPU_hours": 0.27, "longest_run": "Our DFT code, r²SCAN+rVV10 single point with band energies (8 atoms, 360 k-points, bands at 1,040 k-points): 21 s on 16 vCPUs (Intel Xeon)", "notes_on_the_results": {"notes": ["Its formation energy is from ω-Ti (space group P6/mmm, lower in r²SCAN+rVV10 than its usual form) and Si (space group Fd-3m)."]}}, {"method": "r²SCAN-L", "program": "VASP 6.6.1", "notes": ["In our tests this functional took one or more elements, which it isn't run on, to energies that seem too low by over 0.1 eV per atom. A compound could do the same."], "values": {"formation energy": -0.709}}, {"method": "SCAN", "program": "VASP 6.6.1", "values": {"formation energy": -0.772}, "notes_on_the_results": {"notes": ["Its formation energy is from ω-Ti (space group P6/mmm, ferrimagnetic in SCAN, unlike the real metal; SCAN puts this form 27 meV per atom lower than hcp Ti) and Si (space group Fd-3m)."]}}], "hybrid functionals": [{"method": "HSE06", "program": "our DFT code", "values": {"formation energy": -0.814}, "vCPU_hours": 2.5, "longest_run": "Our DFT code, HSE06 single point (8 atoms, 108 k-points, spin-polarised): 3.3 min on 16 vCPUs (Intel Xeon)", "notes_on_the_results": {"notes": ["Its formation energy is from ω-Ti (space group P6/mmm, ferrimagnetic in the lowest state that our search found in HSE06, unlike the real metal; HSE06 puts this form 38 meV per atom lower than hcp Ti) and Si (space group Fd-3m)."]}}, {"method": "HSE06", "program": "VASP 6.6.1", "values": {"formation energy": -0.81}, "notes_on_the_results": {"notes": ["Its formation energy is from ω-Ti (space group P6/mmm, antiferromagnetic in the lowest state that our search found in HSE06, unlike the real metal; HSE06 puts this form 54 meV per atom lower than hcp Ti) and Si (space group Fd-3m)."]}}, {"method": "HSE06+D3", "program": "our DFT code", "values": {"formation energy": -0.939}, "vCPU_hours": 1.9, "longest_run": "Our DFT code, HSE06+D3 relaxation (8 atoms, 108 k-points, 5 steps): 3.4 min on 16 vCPUs (AMD EPYC)", "notes_on_the_results": {"notes": ["Its formation energy is from ω-Ti (space group P6/mmm, ferrimagnetic in the lowest state that our search found in HSE06+D3, unlike the real metal; HSE06+D3 puts this form 37 meV per atom lower than hcp Ti) and Si (space group Fd-3m)."]}}, {"method": "HSEsol", "program": "our DFT code", "values": {"formation energy": -0.871}, "vCPU_hours": 1.9, "longest_run": "Our DFT code, HSEsol relaxation (8 atoms, 108 k-points, 5 steps): 2.2 min on 16 vCPUs (AMD EPYC)", "notes_on_the_results": {"notes": ["Its formation energy is from ω-Ti (space group P6/mmm, ferrimagnetic in the lowest state that our search found in HSEsol, unlike the real metal; HSEsol puts this form 27 meV per atom lower than hcp Ti) and Si (space group Fd-3m)."]}}, {"method": "r²SCAN0", "program": "our DFT code", "values": {"formation energy": -0.81}, "vCPU_hours": 2.7, "longest_run": "Our DFT code, r²SCAN0 single point (8 atoms, 108 k-points, spin-polarised): 4.6 min on 16 vCPUs (Intel Xeon)", "notes_on_the_results": {"notes": ["Its formation energy is from ω-Ti (space group P6/mmm, ferrimagnetic in the lowest state that our search found in r²SCAN0, unlike the real metal; r²SCAN0 puts this form 99 meV per atom lower than hcp Ti) and Si (space group Fd-3m)."]}}, {"method": "r²SCANh", "program": "our DFT code", "values": {"formation energy": -0.809}, "vCPU_hours": 2.0, "longest_run": "Our DFT code, r²SCANh single point, with its SCF unconverged (8 atoms, 108 k-points, spin-polarised): 2.7 min on 16 vCPUs (Intel Xeon)", "notes_on_the_results": {"notes": ["Its formation energy is from ω-Ti (space group P6/mmm, ferrimagnetic in the lowest state that our search found in r²SCANh, unlike the real metal; r²SCANh puts this form 41 meV per atom lower than hcp Ti) and Si (space group Fd-3m)."]}}], "the RPA": [{"method": "RPA", "program": "VASP 6.6.1", "structure_from": "r²SCAN", "qualified_as": {"formation energy": "from hcp Ti"}, "uncertainty_of_the_calculation": {"formation energy": 0.03, "cohesive energy": 0.31}, "notes": ["The RPA's orbitals, r²SCAN's and not PBEsol's, were chosen here partly because they matched measured energies and volumes slightly better, in tests that may have included this crystal."], "values": {"formation energy": -0.69, "cohesive energy": 5.22}}]}, "without_a_value": [{"methods": ["AFQMC on cohesion, on r²SCAN in our DFT code"], "why": "Our set-up doesn't run it: As it's set up here, AFQMC walks closed shells at one k-point, so it takes only an insulator without moments, and this crystal isn't one."}, {"methods": ["diffusion Monte Carlo on cohesion, on r²SCAN in our DFT code"], "why": "Our set-up doesn't run it: As it's set up here, diffusion Monte Carlo takes only an insulator without moments, and this crystal isn't one."}]}